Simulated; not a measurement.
{"formula": "Y2CoC", "space_group": "Immm", "property": "altermagnetism and spin splitting", "method": {"name": "r²SCAN+rVV10", "program": "dft", "known_error": "Its classing of a given order agreed with a second analysis for all 137 antiferromagnets in our tests, so it is as sure as the calculated order and structure."}, "notes": ["The remaining notes are on the crystal's structure and ground state.", "r²SCAN puts the magnetic metals Cr, Fe and Co too low in energy beside many of their compounds, so one that has been made can seem unstable, most of all where that element is among its competing phases.", "A non-collinear magnetic order, of which none was calculated, may be lower.", "r²SCAN+rVV10 can give a metal moments that are too large, or that the real one lacks, and can choose the wrong order."], "structure": {"cell": {"a": 3.523, "b": 3.643, "c": 12.623}, "sites": [["Y", "4i", 0, 0, 0.3661], ["Co", "2a", 0, 0, 0], ["C", "2d", 0.5, 0, 0.5]], "relaxed_in": "r²SCAN+rVV10", "starting_structure": "a calculated one from the Alexandria database"}, "values": {"is_altermagnet": false, "largest_spin_moment_within_a_sphere_μB": 1.1}, "ground_state": {"method": "r²SCAN+rVV10", "program": "dft", "energy_above_hull_meV_per_atom": 48, "magnetic_order": "antiferromagnetic"}, "notes_on_the_results": {"notes": ["In the calculated order, spins are parallel out to 5.07 Å, and opposed in all of the Co–Co pairs at 6.80 Å and in none at 7.05 Å. The real crystal's pattern can be another.", "It isn't an altermagnet, since a translation takes one spin's atoms to the other's, which makes the two spins' bands the same at every k-point. None of the orders that were searched is one."]}}